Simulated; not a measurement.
{"material": "amorphous Al₆₀Ta₃₀Si₁₀ oxide", "family": "silicate, aluminate and oxynitride glasses", "design": {"Al": 60, "Mg": 0, "Sr": 0, "La": 0, "Y": 0, "Sc": 0, "Ta": 30, "Ti": 0, "nitrogen": 0}, "nominal_atomic_percent": {"Al": 21.05, "Ta": 10.53, "Si": 3.51, "O": 64.91}, "method": "A learned potential (a NEP fitted to r²SCAN) cooled 16 melts of about 399 atoms from 3270 K at 7 K/ps in LAMMPS. Anions were kept from pairing in the melts, and any percentage of N in the name is of the anions. The densities and neighbours are the potential's, at 300 K, over the 16 that stayed amorphous. The mean coordination counts the anions around a cation, which lie within 2.4 Å of Al, 2.1 Å of Si and 2.6 Å of Ta. The neighbours are counted in the same way. The rest are means over small cells, which the potential quenched faster. r²SCAN in the DFT code relaxed the atoms without spin, in a cell whose volume the potential had set, and HSE06 was run on the result. A gap lies between a cell's highest filled and lowest empty levels at Γ, so tail and defect states count. The formation energy is from the elements' crystals and O₂ and N₂ molecules, with no correction. The quench is many orders of magnitude faster than any real melt's, and the glass has no hydrogen or pores, so a deposited film may be denser or lighter. This composition may crystallise or unmix when it is really melted.", "check_against_measurements": {"summary": "This method's density was compared with 56 measurements on bulk silicate, aluminate and oxynitride glasses, of which 23 were new after the potential's last refit. It was 4% low on average and 11% low at worst, in the only glass with Ta, and a change between two glasses was off by 3.7% (root mean square). Only one glass had Ti, and every one with nitrogen also had Mg, Sr, Sc, Y or La. The number density is the same quantity over the known mean mass, so it has the same errors. No deposited film was compared, and nor was any gap, formation energy or coordination number.", "properties": {"density": {"bar": "met", "least_change_taken_as_resolved": "8%"}, "number density": {"bar": "met", "least_change_taken_as_resolved": "8%"}}}, "density_g_per_cm3": {"mean": 4.5, "standard_error": 0.017}, "atoms_per_nm3": {"mean": 75.064, "standard_error": 0.288}, "mean_coordination": {"mean": 4.676, "standard_error": 0.018}, "formation_energy_ev_per_atom": {"mean": -3.044, "standard_error": 0.004}, "r2scan_gap_ev": {"mean": 3.906, "standard_error": 0.066}, "hse06_gap_ev": {"mean": 5.07, "standard_error": 0.07}, "each_glass_density_g_per_cm3": [4.547, 4.49, 4.424, 4.509, 4.434, 4.41, 4.598, 4.498, 4.359, 4.497, 4.552, 4.455, 4.584, 4.568, 4.499, 4.569], "neighbours": {"Al": {"O": {"number": 4.422, "distance_angstrom": 1.818}}, "Si": {"O": {"number": 4.0, "distance_angstrom": 1.633}}, "Ta": {"O": {"number": 5.411, "distance_angstrom": 1.984}}}, "small_cells": {"asked": 6, "relaxed": 6, "with_hse06": 6, "whose_relaxation_ended_early": 0, "with_crystalline_order": 0}, "run_times": ["a learned potential's quench at 7 K/ps in LAMMPS, 4 melts to a run, 4 runs (399 atoms): 3,192 to 3,708 s each on 4 vCPUs (AMD EPYC).", "a learned potential's quench of 6 small cells in LAMMPS (77 atoms): 175 s on 4 vCPUs (AMD EPYC).", "r²SCAN relaxation, 6 runs (77 to 83 atoms): 42 to 90 s each on 16 vCPUs (Intel Xeon).", "r²SCAN single point, 6 runs (77 to 83 atoms): 8 to 14 s each on 16 vCPUs (Intel Xeon).", "HSE06 single point, 6 runs (77 to 83 atoms): 16 to 31 s each on 16 vCPUs (Intel Xeon)."]}